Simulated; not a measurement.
{"formula": "InCl3", "space_group": "C2/m", "property": "relaxed structure and ground state", "method": {"name": "LDA", "program": "dft", "in_general": "The crystal is relaxed with density functional theory in a plane-wave PAW code, using LDA, the local density approximation, with spin. DFT starts from a learned potential's guess (PET-MAD or PET-OMat) where that lies near the starting structure, and from the starting structure too where the guess goes far. A few collinear magnetic orders are tried wherever a moment survives, and the relaxation keeps the starting symmetry unless such an order lowers it. All this is at 0 K, for perfectly ordered crystals, without zero-point energy, spin–orbit coupling, a Hubbard U or long-range dispersion forces.", "caveats": ["Its PAW files were made for PBE, and in tests two programs' LDA formation energies typically differed by 0.01 eV per atom, and by 0.02 in oxides."]}, "values": {"volume_Å3_per_atom": 24.91, "density_g_per_cm3": 3.69, "formation_energy_eV_per_atom": -1.313, "band_gap_eV": 3.34, "least_direct_gap_eV": 3.39, "magnetic_order": "none"}, "structure": {"cell": {"a": 6.333, "b": 10.947, "c": 6.105, "beta": 109.68}, "sites": [["In", "4g", 0, 0.1665, 0], ["Cl", "4i", 0.2286, 0, 0.2517], ["Cl", "8j", 0.2451, 0.1746, 0.7526]], "relaxed_in": "LDA", "starting_structure": "a calculated one from the Materials Cloud three-dimensional crystals database, as copied in the data set Massive Atomic Diversity", "before_relaxation": {"space_group": "C2/m", "cell": {"a": 6.454, "b": 11.174, "c": 6.597, "beta": 108.52}, "sites": [["In", "4g", 0, 0.1666, 0], ["Cl", "4i", 0.2167, 0, 0.2319], ["Cl", "8j", 0.2466, 0.1786, 0.7694]]}}, "notes_on_the_results": {"notes": ["Relaxed InCl₃: space group C2/m, 8 atoms in the primitive cell, 24.91 Å³ per atom, 3.69 g/cm³", "Neighbours: In has 6 Cl (2 at 2.50 and 4 at 2.51 Å) [InCl₆ octahedron, angles 86 to 93°]. Cl1 has 2 In at 2.51 Å (93° apart). Cl2 has 2 In at 2.50 and 2.51 Å (94° apart). The shortest In–In distance is 3.64 Å.", "The strongest bonds, judged by their lengths, form layers, and the shortest contact between those is Cl–Cl at 3.52 Å.", "Formation energy: −1.313 eV per atom, from tetragonal In (space group I4/mmm) and Cl₂ molecules.", "Magnetism: no moments survive from a start with parallel spins.", "Band gap (LDA): 3.34 eV, indirect, from the zone-boundary point k = (0, 1, 0) to Γ. The least direct gap is 3.39 eV, at Γ. Here k is in the reciprocal axes of the conventional cell."]}, "run_times": {"this_calculation": ["LDA single point (8 atoms, 36 k-points, spin-polarised): 6 s on 4 vCPUs (Intel Xeon).", "LDA relaxation (8 atoms, 36 k-points, 7 steps): 9 s on 4 vCPUs (Intel Xeon).", "LDA relaxation (8 atoms, 192 k-points, 4 steps): 8 s on 16 vCPUs (AMD EPYC).", "LDA single point with band energies, 2 runs (8 atoms, 60 k-points): 7 s (bands at 11 k-points) and 13 s (bands at 106 k-points) on 4 vCPUs (Intel Xeon).", "Together these used 4.5 vCPU-minutes."]}}